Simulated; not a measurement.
{"formula": "BaAs", "space_group": "P-62m", "property": "electronic permittivity and Born charges", "method": {"name": "HSE06 perturbation theory, with the ions held, on the structure from r²SCAN+rVV10", "program": "dft", "known_error": "In our tests of HSE06 on 19 crystals without moments, the electronic permittivity was typically 2% from the measured one, and at worst 35% too low."}, "notes": ["The indices and the reflectance, at normal incidence, hold well below the gap and above the vibrations, and the polarisability is by Clausius and Mossotti's relation. A single permittivity is a mean over directions, and the single index and the reflectance follow from the mean electronic permittivity. The principal indices are listed lowest first, and the birefringence is their spread.", "Tensors have x along a and y in the plane of a and b, and a Born tensor is that of the atom at its site's listed position, with a row for each direction of the field. An element's sites are numbered in the structure's order.", "The structure's stability wasn't tested in HSE06."], "caution": "Some of these results are doubtful; see the notes after them.", "values": {"electronic_permittivity": 6.99, "refractive_index": 2.64, "principal_refractive_indices": [2.49, 2.49, 2.926], "birefringence": 0.436, "reflectance_below_the_gap": 0.203, "electronic_polarisability_Å3_per_formula_unit": 11.4, "electronic_permittivity_tensor": [[6.2, 0, 0], [0, 6.2, 0], [0, 0, 8.56]], "born_charges_e": [{"site": "Ba1", "mean": 2.1, "tensor": [[2.19, 0, 0], [0, 2.13, 0], [0, 0, 1.99]]}, {"site": "Ba2", "mean": 2.38, "tensor": [[2.23, 0, 0], [0, 2.2, 0], [0, 0, 2.72]]}, {"site": "As1", "mean": -2.22, "tensor": [[-2.2, 0, 0], [0, -2.2, 0], [0, 0, -2.26]]}, {"site": "As2", "mean": -2.25, "tensor": [[-2.18, 0.01, 0], [-0.01, -2.18, 0], [0, 0, -2.4]]}]}, "structure": {"cell": {"a": 8.707, "c": 6.535}, "sites": [["Ba", "3f", 0.3066, 0, 0], ["Ba", "3g", 0.6424, 0, 0.5], ["As", "2e", 0, 0, 0.3108], ["As", "4h", "1/3", "2/3", 0.1951]], "relaxed_in": "r²SCAN+rVV10", "starting_structure": "a calculated one, made by putting other elements into a structure from the Materials Project or the Crystallography Open Database and relaxing it with the learned potential PET-OMat"}, "ground_state": {"method": "r²SCAN+rVV10", "program": "dft", "energy_above_hull_meV_per_atom": 1, "magnetic_order": "none"}, "notes_on_the_results": {"notes": ["Where the gap without exact exchange is narrow or closed, as it is here, HSE06's electronic permittivity can be far off.", "The remaining notes are on the crystal's structure and ground state.", "At its size, the gap in r²SCAN+rVV10 is typically 20 to 40% too narrow, by our tests, and can be under half the real one."]}, "run_times": {"this_property": ["HSE06 single point (12 atoms, 36 k-points): 29 s on 16 vCPUs (AMD EPYC).", "HSE06 DFPT permittivity and Born charges with their ground state (12 atoms, 36 k-points, 8×8×8 k-mesh for the field's response in a reduced basis, 2×2×2 k-mesh for the exact exchange in that response): 31 min on 32 vCPUs (AMD EPYC).", "Together these used 17 vCPU-hours."]}}